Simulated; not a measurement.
{"material": "SrSnO₃/PbTiO₃ on PbTiO₃(001)", "family": "junctions of perovskite oxides", "design": {"substrate": "PbTiO3", "face": "001", "first": "SrSnO3", "second": "PbTiO3"}, "junction": "SrSnO₃/PbTiO₃ on PbTiO₃(001)", "structure": "perovskite", "substrate": "PbTiO₃", "face": "(001)", "method": {"program": "dft", "version": "0.2.0 for most permittivities and relaxations of superlattices", "settings": "PAW at 520 eV. Each layer is relaxed in r²SCAN as a strained bulk crystal. Its band edges are those of a dielectric-dependent hybrid, which is PBE0 with its share of exact exchange set once to the inverse of the layer's electronic permittivity in r²SCAN. r²SCAN adds the shifts from a finer k-mesh and from spin–orbit coupling. The potentials at the atoms of an r²SCAN superlattice line up the two layers, whose middles are held while the interfaces relax, and the barriers are the mean of its two interfaces'."}, "check_against_measurements": {"summary": "The barrier for holes was compared with five measured junctions (Schafranek et al., 2011; Treske et al., 2015; Baniecki et al., 2017; Kim et al., 2019; Hoffmann et al., 2026), which are too few for a verdict. Two of the five are photoemission values that their authors think 0.3 and 0.4 eV too small, and two more junctions were left out since laboratories disagree. Its mean error was 0.58 eV in a value, more than the measured values' mean size of 0.34 eV, and 0.43 eV in a change between two junctions, which beats predicting no change (0.73 eV) only through one of the five. Two barriers calculated as 1.1 eV were measured as 0.16 and 0.30 eV, and one calculated as −0.54 eV as 0.15 eV. HSE06, which hadn't been chosen beforehand, did better on the same five, with 0.37 eV in a value and 0.16 eV in a change. The barrier for electrons did worse than predicting no change, with a mean error of 1.2 eV on six junctions, whose values were derived from valence offsets and gaps, or from tunnelling fits that their authors call underestimates (Kim et al., 2017 and 2019; Cho et al., 2021). Alloys and the gaps are unchecked.", "properties": {"barrier for holes": {"bar": "missed, with too few cases, an error in a change of 0.43 eV, against a bar of 0.35 and 0.73 for predicting no change, and an error in a value of 0.58 eV, against a bar of 0.17", "least_change_taken_as_resolved": "0.75 eV"}}, "failed": {"barrier for electrons": "an error in a change of 0.83 eV, against a bar of 0.13 and 0.27 for predicting no change"}}, "warnings": "An alloy is one small ordered cell, the interfaces are undoped, and the atoms don't vibrate. Whether a layer could be grown, or would relax its strain, separate or take another structure, is untested. Each bulk layer keeps a centre of inversion, so a ferroelectric is calculated unpolarised. The superlattice's free planes can polarise. In five junctions with a titanate, barring their moves in the plane changed the r²SCAN line-up by up to 0.05 eV. Relaxed in the DFT code's r²SCAN, eleven alloys' lattice constants lay from 0.1% below to 0.8% above the interpolated ones, so an alloy's strains can be out by that much. Two B cations in equal amounts are in rock-salt order, whose gap may be far from a random alloy's. The layers share an AO plane at one interface and a BO₂ plane at the other, and the barriers are the mean of the two. Those planes leave no charge even where the cations' valences differ, so any electron gas is left out.", "definitions": "The barrier for electrons is the second layer's conduction edge less the first's, and that for holes is the first's valence edge less the second's. Of the four methods, the last is the result, and the only one that the check against measurements speaks of. The substrate only sets the lattice in the plane. Strain is positive under tension, against a lattice that in an alloy is interpolated linearly between calculated ones.", "barriers_from_the_first_layer_into_the_second_eV": {"r²SCAN": {"electrons": -0.157, "holes": -0.879}, "HSE06": {"electrons": 0.129, "holes": -1.297}, "dielectric-dependent hybrid": {"electrons": -0.264, "holes": -1.863}, "that hybrid with spin–orbit coupling": {"electrons": -0.307, "holes": -1.858}}, "calculated_alignment": "straddling (type I)", "layers": [{"material": "SrSnO₃", "is_an_ordered_model_of_an_alloy": false, "strains_along_the_cell_vectors_in_the_plane_percent": [-2.78, -2.78], "principal_strains_in_the_plane_percent": [-2.78, -2.78], "strain_along_the_growth_percent": 3.06, "mean_bonds_A": {"Sn–O": 2.042}, "mean_B_O_B_angles_degrees": {"in the plane": 153.7, "across the plane": 180.0}, "electronic_permittivity_r2scan": 3.92, "share_of_exact_exchange": 0.255, "orbitals_of_the_edges_r2scan": {"valence": {"O 2p": 0.986, "Sr 4p": 0.009}, "conduction": {"O 2s": 0.257, "O 2p": 0.146, "Sn 5s": 0.509, "Sr 4s": 0.007, "Sr 5s": 0.081}}, "gap_eV": {"r²SCAN": 2.905, "HSE06": 3.849, "dielectric-dependent hybrid": 4.627, "that hybrid with spin–orbit coupling": 4.632}, "structure_before_relaxing_A": {"symbols": ["O", "O", "O", "O", "O", "O", "O", "O", "O", "O", "O", "O", "Sn", "Sn", "Sn", "Sn", "Sr", "Sr", "Sr", "Sr"], "cell": [[5.564, 0.0, 0.0], [0.0, 5.564, 0.0], [0.0, 0.0, 8.231996]], "positions": [[1.2519, 1.5301, -0.205788], [4.0339, 1.2519, 0.205788], [1.5301, 4.3121, -0.205788], [4.3121, 4.0339, 0.205788], [0.278216, 0.0, 2.057999], [2.503784, 2.782, 2.057999], [1.5301, 1.2519, 4.321787], [4.3121, 1.5301, 3.91021], [1.2519, 4.0339, 4.321787], [4.0339, 4.3121, 3.91021], [-0.278216, 0.0, 6.173997], [3.060216, 2.782, 6.173997], [0.0, 0.0, 0.0], [2.782, 2.782, 0.0], [0.0, 0.0, 4.115998], [2.782, 2.782, 4.115998], [2.782, 0.0, 2.057999], [0.0, 2.782, 2.057999], [2.782, 0.0, 6.173997], [0.0, 2.782, 6.173997]]}, "structure_after_relaxing_A": {"symbols": ["O", "O", "O", "O", "O", "O", "O", "O", "O", "O", "O", "O", "Sn", "Sn", "Sn", "Sn", "Sr", "Sr", "Sr", "Sr"], "cell": [[5.564, 0.0, 0.0], [0.0, 5.564, 0.0], [0.0, -0.000252, 8.341601]], "positions": [[1.066436, 1.715319, 8.342431], [3.848436, 1.066429, -0.00083], [1.715564, 4.497319, 8.342431], [4.497564, 3.848429, -0.00083], [-0.000684, -6.3e-05, 2.0854], [2.782684, 2.781937, 2.0854], [1.715564, 1.066303, 4.16997], [4.497564, 1.715445, 4.171631], [1.066436, 3.848303, 4.16997], [3.848436, 4.497445, 4.171631], [5.564684, -0.000189, 6.256201], [2.781316, 2.781811, 6.256201], [-0.0, 0.0, -0.0], [2.782, 2.782, -0.0], [-0.0, -0.000126, 4.170801], [2.782, 2.781874, 4.170801], [2.781908, -6.3e-05, 2.0854], [9.2e-05, 2.781937, 2.0854], [2.782092, -0.000189, 6.256201], [-9.2e-05, 2.781811, 6.256201]]}}, {"material": "PbTiO₃", "is_an_ordered_model_of_an_alloy": false, "strains_along_the_cell_vectors_in_the_plane_percent": [0.0, 0.0], "principal_strains_in_the_plane_percent": [-0.0, -0.0], "strain_along_the_growth_percent": -0.04, "mean_bonds_A": {"Ti–O": 1.969}, "mean_B_O_B_angles_degrees": {"in the plane": 175.1, "across the plane": 173.2}, "electronic_permittivity_r2scan": 7.59, "share_of_exact_exchange": 0.132, "orbitals_of_the_edges_r2scan": {"valence": {"O 2p": 0.735, "Pb 6s": 0.264}, "conduction": {"Ti 3d": 0.999}}, "gap_eV": {"r²SCAN": 1.869, "HSE06": 2.681, "dielectric-dependent hybrid": 2.5, "that hybrid with spin–orbit coupling": 2.467}, "structure_before_relaxing_A": {"symbols": ["O", "O", "O", "O", "O", "O", "O", "O", "O", "O", "O", "O", "Ti", "Ti", "Ti", "Ti", "Pb", "Pb", "Pb", "Pb"], "cell": [[5.564, 0.0, 0.0], [0.0, 5.564, 0.0], [0.0, 0.0, 7.869]], "positions": [[1.2519, 1.5301, -0.196717], [4.0339, 1.2519, 0.196717], [1.5301, 4.3121, -0.196717], [4.3121, 4.0339, 0.196717], [0.278211, 0.0, 1.96725], [2.503789, 2.782, 1.96725], [1.2519, 1.5301, 4.131217], [4.0339, 1.2519, 3.737783], [1.5301, 4.3121, 4.131217], [4.3121, 4.0339, 3.737783], [-0.278211, 0.0, 5.90175], [3.060211, 2.782, 5.90175], [0.0, 0.0, 0.0], [2.782, 2.782, 0.0], [0.0, 0.0, 3.9345], [2.782, 2.782, 3.9345], [2.782, 0.0, 1.96725], [0.0, 2.782, 1.96725], [2.782, 0.0, 5.90175], [0.0, 2.782, 5.90175]]}, "structure_after_relaxing_A": {"symbols": ["O", "O", "O", "O", "O", "O", "O", "O", "O", "O", "O", "O", "Ti", "Ti", "Ti", "Ti", "Pb", "Pb", "Pb", "Pb"], "cell": [[5.564, 0.0, 0.0], [0.0, 5.564, 0.0], [0.0, 0.0, 7.865504]], "positions": [[1.386644, 1.395378, 7.780727], [4.168644, 1.386622, 0.084777], [1.395356, 4.177378, 7.780727], [4.177356, 4.168622, 0.084777], [0.11745, 0.000307, 1.966376], [2.66455, 2.782307, 1.966376], [1.386644, 1.395378, 4.017528], [4.168644, 1.386622, 3.847975], [1.395356, 4.177378, 4.017528], [4.177356, 4.168622, 3.847975], [5.44655, -0.000307, 5.899128], [2.89945, 2.781693, 5.899128], [-0.0, 0.0, 0.0], [2.782, 2.782, 0.0], [-0.0, 0.0, 3.932752], [2.782, 2.782, 3.932752], [2.786169, -0.000458, 1.966376], [-0.004169, 2.781542, 1.966376], [2.777831, 0.000458, 5.899128], [0.004169, 2.782458, 5.899128]]}}], "superlattice": {"thicknesses_A": {"PbTiO₃": 21.6, "SrSnO₃": 27.1}, "atoms_held": [1, 3, 6, 8, 11, 14, 17, 20, 23, 26, 29, 31, 34, 36, 39, 42, 45, 48, 51, 53, 56, 59, 63, 66, 70, 73, 76, 79, 82, 85, 89, 92, 95, 98, 102, 105, 108, 111, 115, 118], "structure_before_relaxing_A": {"symbols": ["O", "O", "O", "O", "O", "O", "O", "O", "O", "O", "O", "O", "O", "O", "O", "O", "O", "O", "O", "O", "O", "O", "O", "O", "O", "O", "O", "O", "O", "O", "O", "O", "O", "Ti", "Ti", "Ti", "Ti", "Ti", "Ti", "Ti", "Ti", "Ti", "Ti", "Ti", "Pb", "Pb", "Pb", "Pb", "Pb", "Pb", "Pb", "Pb", "Pb", "Pb", "Pb", "O", "O", "O", "O", "O", "O", "O", "O", "O", "O", "O", "O", "O", "O", "O", "O", "O", "O", "O", "O", "O", "O", "O", "O", "O", "O", "O", "O", "O", "O", "O", "O", "O", "O", "O", "O", "O", "O", "O", "Sn", "Sn", "Sn", "Sn", "Sn", "Sn", "Sn", "Sn", "Sn", "Sn", "Sn", "Sn", "Sn", "Sr", "Sr", "Sr", "Sr", "Sr", "Sr", "Sr", "Sr", "Sr", "Sr", "Sr", "Sr", "Sr"], "cell": [[5.564, 0.0, 0.0], [0.0, 5.564, 0.0], [0.0, -0.000819, 48.740339]], "positions": [[1.386644, 1.394559, 48.655562], [1.386644, 1.395378, 7.780727], [1.386644, 1.395378, 15.646231], [4.168644, 1.386622, 7.950281], [4.168644, 1.386622, 15.815785], [1.395356, 4.176559, 48.655562], [1.395356, 4.177378, 7.780727], [1.395356, 4.177378, 15.646231], [4.177356, 4.168622, 7.950281], [4.177356, 4.168622, 15.815785], [0.11745, 0.000307, 1.966376], [0.11745, 0.000307, 9.83188], [0.11745, 0.000307, 17.697384], [2.66455, 2.782307, 1.966376], [2.66455, 2.782307, 9.83188], [2.66455, 2.782307, 17.697384], [1.386644, 1.395378, 4.017528], [1.386644, 1.395378, 11.883032], [1.386644, 1.395378, 19.748536], [4.168644, 1.386622, 3.847975], [4.168644, 1.386622, 11.713479], [4.168644, 1.386622, 19.578983], [1.395356, 4.177378, 4.017528], [1.395356, 4.177378, 11.883032], [1.395356, 4.177378, 19.748536], [4.177356, 4.168622, 3.847975], [4.177356, 4.168622, 11.713479], [4.177356, 4.168622, 19.578983], [5.44655, 5.563693, 5.899128], [5.44655, 5.563693, 13.764632], [2.89945, 2.781693, 5.899128], [2.89945, 2.781693, 13.764632], [2.89945, 2.781693, 21.630136], [0.0, 0.0, 0.0], [0.0, 0.0, 7.865504], [0.0, 0.0, 15.731008], [2.782, 2.782, 7.865504], [2.782, 2.782, 15.731008], [0.0, 0.0, 3.932752], [0.0, 0.0, 11.798256], [0.0, 0.0, 19.66376], [2.782, 2.782, 3.932752], [2.782, 2.782, 11.798256], [2.782, 2.782, 19.66376], [2.786169, 5.563542, 1.966376], [2.786169, 5.563542, 9.83188], [2.786169, 5.563542, 17.697384], [5.559831, 2.781542, 1.966376], [5.559831, 2.781542, 9.83188], [5.559831, 2.781542, 17.697384], [2.777831, 0.000458, 5.899128], [2.777831, 0.000458, 13.764632], [0.004169, 2.782458, 5.899128], [0.004169, 2.782458, 13.764632], [0.004169, 2.782458, 21.630136], [1.066436, 1.715508, 23.716366], [1.066436, 1.715256, 32.057967], [1.066436, 1.715004, 40.399568], [3.848436, 1.066366, 23.714706], [3.848436, 1.066114, 32.056307], [3.848436, 1.065862, 40.397908], [3.848436, 1.06561, 48.739509], [1.715564, 4.497508, 23.716366], [1.715564, 4.497256, 32.057967], [1.715564, 4.497004, 40.399568], [4.497564, 3.848366, 23.714706], [4.497564, 3.848114, 32.056307], [4.497564, 3.847862, 40.397908], [4.497564, 3.84761, 48.739509], [5.563316, -0.000126, 25.800936], [5.563316, -0.000378, 34.142537], [5.563316, -0.00063, 42.484138], [2.782684, 2.781874, 25.800936], [2.782684, 2.781622, 34.142537], [2.782684, 2.78137, 42.484138], [1.715564, 1.06624, 27.885506], [1.715564, 1.065988, 36.227107], [1.715564, 1.065736, 44.568708], [4.497564, 1.715382, 27.887167], [4.497564, 1.71513, 36.228768], [4.497564, 1.714878, 44.570369], [1.066436, 3.84824, 27.885506], [1.066436, 3.847988, 36.227107], [1.066436, 3.847736, 44.568708], [3.848436, 4.497382, 27.887167], [3.848436, 4.49713, 36.228768], [3.848436, 4.496878, 44.570369], [0.000684, 0.0, 21.630136], [0.000684, -0.000252, 29.971737], [0.000684, -0.000504, 38.313338], [0.000684, -0.000756, 46.654939], [2.781316, 2.781748, 29.971737], [2.781316, 2.781496, 38.313338], [2.781316, 2.781244, 46.654939], [0.0, -6.3e-05, 23.715536], [0.0, -0.000315, 32.057137], [0.0, -0.000567, 40.398738], [2.782, 2.781937, 23.715536], [2.782, 2.781685, 32.057137], [2.782, 2.781433, 40.398738], [2.782, 2.782, -0.0], [0.0, -0.000189, 27.886337], [0.0, -0.000441, 36.227938], [0.0, -0.000693, 44.569539], [2.782, 2.781811, 27.886337], [2.782, 2.781559, 36.227938], [2.782, 2.781307, 44.569539], [2.781908, -0.000126, 25.800936], [2.781908, -0.000378, 34.142537], [2.781908, -0.00063, 42.484138], [9.2e-05, 2.781874, 25.800936], [9.2e-05, 2.781622, 34.142537], [9.2e-05, 2.78137, 42.484138], [2.782092, 0.0, 21.630136], [2.782092, -0.000252, 29.971737], [2.782092, -0.000504, 38.313338], [2.782092, -0.000756, 46.654939], [5.563908, 2.781748, 29.971737], [5.563908, 2.781496, 38.313338], [5.563908, 2.781244, 46.654939]]}, "structure_after_relaxing_A": {"symbols": ["O", "O", "O", "O", "O", "O", "O", "O", "O", "O", "O", "O", "O", "O", "O", "O", "O", "O", "O", "O", "O", "O", "O", "O", "O", "O", "O", "O", "O", "O", "O", "O", "O", "Ti", "Ti", "Ti", "Ti", "Ti", "Ti", "Ti", "Ti", "Ti", "Ti", "Ti", "Pb", "Pb", "Pb", "Pb", "Pb", "Pb", "Pb", "Pb", "Pb", "Pb", "Pb", "O", "O", "O", "O", "O", "O", "O", "O", "O", "O", "O", "O", "O", "O", "O", "O", "O", "O", "O", "O", "O", "O", "O", "O", "O", "O", "O", "O", "O", "O", "O", "O", "O", "O", "O", "O", "O", "O", "O", "Sn", "Sn", "Sn", "Sn", "Sn", "Sn", "Sn", "Sn", "Sn", "Sn", "Sn", "Sn", "Sn", "Sr", "Sr", "Sr", "Sr", "Sr", "Sr", "Sr", "Sr", "Sr", "Sr", "Sr", "Sr", "Sr"], "cell": [[5.564, 0.0, 0.0], [0.0, 5.564, 0.0], [0.0, -0.000819, 48.740339]], "positions": [[1.170965, 1.525427, 48.566439], [1.386644, 1.395378, 7.780727], [1.466508, 1.357035, 15.672498], [4.168644, 1.386622, 7.950281], [4.239087, 1.395605, 15.778364], [1.526466, 4.372897, 48.581961], [1.395356, 4.177378, 7.780727], [1.446555, 4.163863, 15.663837], [4.177356, 4.168622, 7.950281], [4.2382, 4.14924, 15.79563], [0.048125, -0.07693, 1.937252], [0.11745, 0.000307, 9.83188], [0.140806, -0.024805, 17.707095], [2.701346, 2.66175, 1.97316], [2.66455, 2.782307, 9.83188], [2.827269, 2.740081, 17.707068], [1.406931, 1.30924, 3.998923], [1.386644, 1.395378, 11.883032], [1.491488, 1.3315, 19.721938], [4.147246, 1.307431, 3.878292], [4.168644, 1.386622, 11.713479], [4.239076, 1.385832, 19.67182], [1.368014, 4.08834, 3.979952], [1.395356, 4.177378, 11.883032], [1.451, 4.163315, 19.718348], [4.183437, 4.093179, 3.860996], [4.177356, 4.168622, 11.713479], [4.22104, 4.168556, 19.640621], [5.457056, 5.480866, 5.89673], [5.44655, 5.563693, 13.764632], [2.87663, 2.718335, 5.895266], [2.89945, 2.781693, 13.764632], [2.913968, 2.796243, 21.645806], [0.015178, 0.023843, -0.125993], [0.0, 0.0, 7.865504], [-0.097601, 0.02533, 15.735554], [2.782, 2.782, 7.865504], [2.694147, 2.803506, 15.724441], [0.010333, 0.113769, 3.898872], [0.0, -0.0, 11.798256], [-0.085316, 0.038146, 19.684517], [2.791098, 2.883622, 3.944632], [2.782, 2.782, 11.798256], [2.671446, 2.808787, 19.682569], [2.82611, 5.720387, 1.976039], [2.786169, 5.563542, 9.83188], [2.588091, 5.650422, 17.704806], [5.57542, 2.992079, 1.961585], [5.559831, 2.781542, 9.83188], [5.337733, 2.873312, 17.707988], [2.800287, 0.151211, 5.906308], [2.777831, 0.000458, 13.764632], [0.016138, 2.95015, 5.903332], [0.004169, 2.782458, 13.764632], [-0.122051, 2.858486, 21.630887], [1.073462, 1.709298, 23.722654], [1.066436, 1.715256, 32.057967], [1.065402, 1.717937, 40.387709], [3.841769, 1.06192, 23.73839], [3.848436, 1.066114, 32.056307], [3.850181, 1.070415, 40.401167], [3.991197, 1.132548, 48.668006], [1.723995, 4.507584, 23.714776], [1.715564, 4.497256, 32.057967], [1.715548, 4.499278, 40.38874], [4.498584, 3.848135, 23.776831], [4.497564, 3.848114, 32.056307], [4.494284, 3.852631, 40.401985], [4.411116, 3.987218, 48.670824], [5.581844, 0.007426, 25.81337], [5.563316, -0.000378, 34.142537], [5.590027, 0.000496, 42.476674], [2.761508, 2.779268, 25.813585], [2.782684, 2.781622, 34.142537], [2.754759, 2.779603, 42.473928], [1.714123, 1.066656, 27.903471], [1.715564, 1.065988, 36.227107], [1.712202, 1.07056, 44.590484], [4.493985, 1.711615, 27.891723], [4.497564, 1.71513, 36.228768], [4.502633, 1.722611, 44.534156], [1.066684, 3.848323, 27.902384], [1.066436, 3.847988, 36.227107], [1.069055, 3.857014, 44.587637], [3.851106, 4.493673, 27.885769], [3.848436, 4.49713, 36.228768], [3.846292, 4.504297, 44.533283], [-0.026776, -0.063029, 21.645849], [-0.005018, -0.000536, 29.976329], [0.000684, -0.000504, 38.313338], [-0.062774, -0.004914, 46.654255], [2.786175, 2.784091, 29.976362], [2.781316, 2.781496, 38.313338], [2.841268, 2.781074, 46.611867], [-0.001796, 0.005474, 23.730974], [0.0, -0.000315, 32.057137], [0.00098, 0.002371, 40.395473], [2.774396, 2.784262, 23.731447], [2.782, 2.781685, 32.057137], [2.780154, 2.783947, 40.392639], [2.783136, 2.788747, -0.076755], [0.000689, -0.001354, 27.894939], [0.0, -0.000441, 36.227938], [-0.003857, 0.005385, 44.560238], [2.780758, 2.780856, 27.895048], [2.782, 2.781559, 36.227938], [2.784487, 2.785085, 44.548217], [2.779672, -0.000652, 25.810422], [2.781908, -0.000378, 34.142537], [2.775141, 0.008598, 42.477376], [0.004898, 2.77505, 25.822477], [9.2e-05, 2.781622, 34.142537], [0.005646, 2.791943, 42.477024], [2.744417, 0.025765, 21.597108], [2.783855, -0.003299, 29.975289], [2.782092, -0.000504, 38.313338], [2.786863, -0.001043, 46.658678], [5.562688, 2.778906, 29.976826], [5.563908, 2.781496, 38.313338], [5.560547, 2.796645, 46.656393]]}}, "run_times": ["r²SCAN relaxation of a strained layer in the DFT code, 4 runs (20 atoms): 33 to 41 s each on 16 vCPUs (AMD EPYC).", "r²SCAN bands and permittivity of a strained layer in the DFT code, 2 runs (20 atoms): 102 to 119 s each on 16 vCPUs (Intel Xeon).", "r²SCAN, HSE06, dielectric-dependent hybrid and spin–orbit levels of a strained layer in the DFT code, 2 runs (20 atoms): 115 to 152 s each on 16 vCPUs (AMD EPYC).", "r²SCAN relaxation of the superlattice (120 atoms): 279 s on 16 vCPUs (AMD EPYC)."]}